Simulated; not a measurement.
{"formula": "TlBiVBr6", "space_group": "P-31c", "property": "refractive index and optical absorption", "method": {"name": "r²SCAN+U+rVV10 by independent particles, moved to HSE06's gap, without excitons, local fields, phonons or spin–orbit coupling", "program": "dft", "known_error": "We have no test on magnets, and in our tests on 54 other crystals with direct gaps over 1.2 eV, it missed the refractive index measured below the gap by 3% on average."}, "notes": ["In a magnet one shift for all transitions is crude, and those within an ion's own shell, which colour many such crystals, are missing. If p, d or f levels of Tl and Bi form a band edge, spin–orbit coupling mixes them, which can brighten a weak or forbidden transition, though not one that parity forbids.", "The onsets share the error of HSE06's gap. In our tests on 44 magnetic insulators of 3d metals, HSE06 missed the measured gap, mostly an edge of absorption, by 0.7 eV on average, and was usually too wide.", "The remaining notes are on the crystal's structure and ground state.", "In our tests on five chlorides and bromides, the gap in r²SCAN with a U was up to 1.5 eV too narrow.", "With spin–orbit coupling a gap in r²SCAN+U+rVV10 is usually too narrow, so it needn't be nearer the real one than the gap without.", "r²SCAN+U+rVV10 can choose the wrong magnetic order, or give one to a crystal that really has none."], "caution": "Some of these results are doubtful; see the notes after them.", "values": {"refractive_index_at_long_wavelengths": 2.1, "electronic_permittivity": 4.42, "refractive_index_at_589_nm": 2.21, "refractive_index_at_589_nm_by_polarisation": {"across c": 2.22, "along c": 2.17}, "birefringence_at_long_wavelengths": 0.041, "birefringence_at_589_nm": 0.05, "abbe_number": 14, "onset_of_direct_absorption_at_1_per_μm_eV": 3.11, "onset_above_band_gap_eV": 0.12, "onset_of_direct_absorption_at_10_per_μm_eV": 4.32, "direct_absorption_at_589_nm_per_μm": 0, "efficiency_of_an_ideal_solar_cell_0.5_μm_thick_by_direct_absorption_percent": 3.4}, "structure": {"cell": {"a": 7.139, "c": 13.904}, "sites": [["Tl", "2b", 0, 0, 0], ["Bi", "2c", "1/3", "2/3", 0.25], ["V", "2d", "2/3", "1/3", 0.25], ["Br", "12i", 0.0224, 0.3808, 0.6359]], "relaxed_in": "r²SCAN+U+rVV10 (U = 1 eV on V)", "starting_structure": "a calculated one from the Alexandria database"}, "ground_state": {"method": "r²SCAN+U+rVV10", "program": "dft", "energy_above_hull_meV_per_atom": 42, "magnetic_order": "antiferromagnetic", "kind_of_order_is_decided_in_this_method": false}, "notes_on_the_results": {"notes": ["Every transition is moved up by 0.62 eV, which makes the least direct gap 3.04 eV, as in HSE06. The band gap in HSE06 is 2.99 eV, and without phonons nothing is absorbed between the two.", "The transition across r²SCAN+U+rVV10's least direct gap is forbidden or nearly so: its Kane energy 2|p|²/m is under 0.01 eV. The first transition at that point whose mean Kane energy is 1 eV or more lies 1.42 eV higher.", "The polarisations' onsets lie close together: their spread, from where one reaches 1 per μm to where all do, is 0.05 eV.", "Up to 10 eV, the mean ε₂, smoothed by 0.1 eV, has peaks of 0.78 at 3.4 eV and 7.1 at 6.0 eV.", "Sunlight (AM1.5G) offers 1.9 mA/cm² above the band gap of 2.99 eV, of which a film 500 nm thick on a mirror, with no reflection at its front, absorbs 1.4 by direct transitions. With only the radiative loss of a perfect absorber with that gap, a film's efficiency would be 3.4%.", "The order of its spins splits polarisations that the given structure makes alike, so the spread of the onsets is unsure, and the birefringence may owe something to that order.", "Spin–orbit coupling, which is left out, narrows the band gap by an estimated 0.94 eV, and may move the onsets by as much. The absorption at 589 nm could then be much stronger. The Abbe number would be lower, with the edge so near to blue light. A solar cell's efficiency could be far from this one.", "The remaining notes are on the crystal's structure and ground state.", "The magnetic order is undecided, since the lowest states are too close to rank with confidence. The spins lie 7.1 Å or more apart and hardly couple, so they would be paramagnetic at all but the lowest temperatures.", "The gap depends on the order: in r²SCAN+U+rVV10 and on the same k-points, another state, with a net moment of 3.0 μB per formula unit, has a gap that is 0.06 eV narrower.", "The ground state's band edges weren't searched for again with spin–orbit coupling, so its gap with that may be too wide."]}, "run_times": {"this_property": ["HSE06 single point with band energies (36 atoms, 4 k-points, bands at 8 k-points, spin-polarised): 4.2 min on 32 vCPUs (Intel Xeon).", "r²SCAN+U+rVV10 single point with independent-particle optics (36 atoms, 54 k-points, 395 bands, k·p interpolation between the k-points, spin-polarised): 8.0 min on 16 vCPUs (Intel Xeon).", "r²SCAN+U+rVV10 single point with independent-particle optics (36 atoms, 54 k-points, 1 k-point for the optics, 91 empty bands, spin-polarised): 3.3 min on 16 vCPUs (Intel Xeon).", "Together these used 5.3 vCPU-hours."]}}